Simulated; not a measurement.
{"material": "amorphous SiO₂/largely crystalline HfO₂ with an oxide layer of 50% Ce and 50% Li", "family": "dipole layers between amorphous silica and largely crystalline hafnia", "design": {"dopant": "Li", "codopant": "Ce", "share": 50}, "added_cations_1e14_per_cm2": {"Ce": 3.63, "Li": 3.63}, "method": "Learned potentials made this structure. NEP89 quenched the two films, and PET-MAD relaxed them, and then, with every mass set to 25 u, melted the middle of the stack at 5000 K, held it at 3200 K for 4.5 ps, cooled it to 1400 K in 9 ps and then to 100 K, and relaxed it. r²SCAN at 500 eV (PAW, Γ point, dipole correction) then relaxed it for up to 12 steps, towards 0.12 eV/Å. Atoms tagged 0 stayed where the potentials put them, and those tagged 2 moved as one body. The undoped stacks' and crystalline oxides' values were calculated beforehand in the DFT code, with the same PAW files. A threshold shift is the vacuum step of a blank, which is the same stack with a layer of HfO₂, less this stack's.", "check_against_measurements": "This method missed its check: for six elements, differences between mean shifts were 0.32 V off, where 0.25 was allowed and predicting no change gives 0.44. That supports a large change's direction, and not its size. The other quantities are unchecked. No measured shift was compared for Ce. No measured shift was compared for Li.", "limits": "There is no silicon channel, gate metal or fixed charge, and the layer was put at the interface by hand. The potentials have no explicit long-range electrostatics. PET-MAD's energies favour large dipoles more than r²SCAN's do, so it probably exaggerates differences between layers. The slab's free faces can set its gap. The melt's height is fixed by an assumed volume for each oxide, which the added thickness mostly repeats.", "note": "This is one small glass. Its step scatters from glass to glass by 0.6 to 1.2 V, depending on the layer, so only the mean of many is a prediction. A state's shares are as the DFT code divides it among the atoms, and another division would give other shares.", "zero_of_the_shifts": "The blank only adds HfO₂ to HfO₂, which should shift nothing, yet its vacuum step lies 0.26 ± 0.05 V from that of the stack with no layer, for an unknown cause. So the zero of these shifts is unsure by about that much, and those from the blank were mostly more negative than the measured ones.", "threshold_shift_of_all_cells_V": {"mean": -0.729, "standard_error": 0.064, "cells": 121, "mean_from_the_stack_with_no_layer": -0.467}, "r2SCAN": {"vacuum_step_hafnia_less_silica_eV": -0.093, "slab_gap_eV": 1.202, "highest_filled_state_shares": {"O": 0.95, "Si": 0.0, "Hf": 0.04, "Ce": 0.0, "Li": 0.01}, "lowest_empty_state_shares": {"O": 0.04, "Si": 0.0, "Hf": 0.0, "Ce": 0.96, "Li": 0.0}, "threshold_shift_V": -1.729, "largest_force_left_eV_per_angstrom": 0.506, "dopants": {"Ce": {"effective_coordination_number": 5.05, "oxygen_bond_angstrom": 2.241, "share_of_its_oxygens_on_Si": 0.47, "share_of_its_oxygens_on_Hf": 0.68}, "Li": {"effective_coordination_number": 3.2, "oxygen_bond_angstrom": 1.987, "share_of_its_oxygens_on_Si": 0.31, "share_of_its_oxygens_on_Hf": 0.69}}, "Si_O_Si_bridges": 42, "oxygens_on_one_Si": 12, "O_O_bonds": 0}, "structure_from_the_learned_potentials": {"cell_angstrom": [10.5, 10.5, 28.0], "elements": "O O Si O O O O O O Si Si Si Si O O Si O Si O O O Si Si O O Si O O Si O O O O Si O Si Si O O Si O O O O O O O O Si O O O Si O O O O Si Si Si Si O Si Si O O O O O Si O O Hf O O Hf O Hf Hf O O O Hf Hf O O Hf O Hf O Hf O O O Hf O Hf O O O O O Hf O O O O O O O O O O O O O O O O Hf O O Hf Hf O O O Hf O O Hf Hf O O O Hf O O Hf Hf O Hf Hf Hf O Ce Ce Li Ce O Li O O Ce O O Li O O Li O O", "tags": "110010010100100011101110111010101001111001101001011001010110000100111010212121212121211122222212111112212222111211112111111211222211222212212122111111111111111111", "positions_angstrom": [[8.304, 9.131, 11.666], [4.291, 8.586, 9.718], [0.344, 5.976, 6.024], [9.718, 9.804, 5.212], [2.985, 2.771, 11.821], [4.152, 6.838, 7.711], [7.251, 0.693, 5.097], [9.175, 4.42, 10.46], [0.529, 8.757, 7.331], [7.39, 10.379, 11.167], [0.458, 9.596, 8.703], [3.5, 6.407, 6.284], [2.892, 4.432, 11.549], [6.832, 5.11, 6.574], [0.654, 3.058, 7.756], [5.507, 4.121, 6.442], [7.0, 10.34, 9.588], [9.27, 8.098, 10.913], [7.824, 5.922, 8.77], [6.113, 8.684, 7.716], [2.654, 2.028, 9.247], [5.183, 3.829, 9.604], [7.897, 5.375, 10.263], [4.323, 5.068, 5.827], [1.723, 9.742, 14.687], [3.045, 9.232, 10.594], [8.256, 6.75, 11.06], [5.189, 3.599, 7.95], [1.083, 2.046, 8.904], [5.562, 2.706, 5.57], [3.869, 4.638, 10.204], [8.28, 10.356, 7.3], [8.337, 1.162, 11.471], [6.818, 10.139, 7.983], [4.544, 0.043, 5.18], [3.542, 1.797, 10.599], [4.727, 2.252, 15.683], [4.522, 9.682, 14.126], [9.717, 8.852, 9.527], [5.759, 1.071, 5.734], [3.595, 9.379, 7.331], [5.7, 7.516, 13.064], [6.483, 4.545, 10.352], [9.48, 6.137, 6.954], [3.529, 1.234, 15.275], [8.721, 3.647, 7.304], [3.735, 7.748, 5.322], [1.737, 9.297, 9.656], [0.486, 8.895, 5.697], [0.292, 2.384, 10.25], [6.075, 10.145, 12.087], [1.92, 6.02, 6.502], [4.563, 8.34, 8.135], [10.027, 3.094, 12.534], [1.916, 9.595, 5.252], [5.034, 2.315, 10.218], [0.292, 7.362, 5.128], [5.796, 9.124, 13.359], [8.948, 1.855, 12.829], [8.717, 0.44, 5.828], [3.476, 9.358, 5.702], [0.119, 4.393, 5.545], [10.071, 3.192, 6.539], [10.464, 3.707, 11.112], [9.642, 1.796, 5.827], [0.574, 0.648, 8.327], [2.873, 8.297, 11.874], [3.401, 0.267, 11.06], [7.125, 9.175, 14.373], [8.234, 5.179, 7.441], [10.498, 7.757, 11.873], [5.866, 0.78, 7.33], [6.623, 5.948, 21.377], [6.286, 1.747, 15.752], [4.874, 7.062, 21.086], [0.136, 4.474, 15.331], [6.622, 4.576, 22.849], [4.486, 4.379, 18.588], [1.376, 3.285, 22.477], [9.861, 8.584, 18.168], [3.125, 4.576, 22.848], [4.761, 5.342, 16.926], [8.374, 8.535, 22.472], [1.266, 1.76, 18.484], [1.377, 9.79, 20.89], [3.309, 5.48, 12.683], [0.177, 9.413, 16.452], [7.012, 5.403, 14.502], [3.123, 5.948, 21.374], [3.124, 9.826, 22.849], [10.124, 0.702, 21.373], [10.124, 4.578, 22.849], [3.124, 2.135, 22.903], [6.624, 7.385, 22.902], [8.328, 6.814, 18.27], [1.376, 4.54, 20.893], [1.237, 4.995, 18.717], [8.591, 10.171, 16.608], [9.116, 3.245, 15.558], [3.096, 5.834, 19.254], [10.345, 0.542, 19.298], [8.372, 4.54, 20.894], [8.374, 3.284, 22.476], [1.996, 9.06, 17.248], [10.124, 2.137, 22.901], [3.123, 7.384, 22.899], [4.874, 1.813, 21.086], [10.124, 7.388, 22.9], [1.592, 3.34, 14.69], [10.032, 6.03, 19.282], [0.693, 1.028, 16.648], [8.372, 9.79, 20.889], [10.197, 5.826, 13.986], [2.907, 7.351, 14.955], [6.139, 3.152, 18.954], [6.653, 0.488, 19.34], [8.374, 7.064, 21.085], [9.873, 0.923, 13.772], [8.233, 4.895, 17.512], [7.202, 3.444, 15.031], [3.081, 0.86, 19.206], [4.998, 10.221, 17.167], [3.515, 9.263, 15.844], [6.624, 0.699, 21.376], [0.943, 5.41, 16.82], [8.408, 1.783, 18.03], [10.123, 9.828, 22.842], [1.375, 8.535, 22.473], [4.874, 9.786, 20.892], [1.376, 1.816, 21.086], [8.507, 10.317, 18.678], [8.199, 3.505, 18.868], [4.875, 4.538, 20.891], [6.625, 2.135, 22.902], [6.625, 9.826, 22.848], [4.875, 8.532, 22.475], [4.392, 2.614, 17.244], [8.374, 1.816, 21.085], [3.124, 0.699, 21.377], [6.732, 9.139, 16.417], [1.374, 7.065, 21.084], [4.97, 1.176, 18.563], [10.123, 5.95, 21.377], [4.875, 3.284, 22.475], [4.97, 3.616, 14.809], [4.744, 5.984, 14.95], [8.345, 7.161, 14.151], [5.592, 7.832, 19.269], [1.415, 7.566, 13.482], [2.57, 3.426, 18.592], [1.159, 8.822, 19.149], [7.62, 2.581, 13.379], [1.289, 4.647, 11.18], [1.559, 1.35, 14.236], [10.478, 3.31, 18.756], [5.123, 7.923, 16.094], [9.182, 1.506, 16.332], [7.18, 8.637, 18.364], [7.906, 7.369, 16.273], [4.318, 6.975, 11.868], [10.131, 8.258, 14.884], [6.671, 6.149, 19.284]]}, "structure_after_r2SCAN": {"cell_angstrom": [10.5, 10.5, 28.0], "elements": "O O Si O O O O O O Si Si Si Si O O Si O Si O O O Si Si O O Si O O Si O O O O Si O Si Si O O Si O O O O O O O O Si O O O Si O O O O Si Si Si Si O Si Si O O O O O Si O O Hf O O Hf O Hf Hf O O O Hf Hf O O Hf O Hf O Hf O O O Hf O Hf O O O O O Hf O O O O O O O O O O O O O O O O Hf O O Hf Hf O O O Hf O O Hf Hf O O O Hf O O Hf Hf O Hf Hf Hf O Ce Ce Li Ce O Li O O Ce O O Li O O Li O O", "tags": "110010010100100011101110111010101001111001101001011001010110000100111010212121212121211122222212111112212222111211112111111211222211222212212122111111111111111111", "positions_angstrom": [[8.145, 9.114, 11.649], [4.27, 8.583, 9.722], [0.344, 5.976, 6.024], [9.718, 9.804, 5.212], [2.978, 2.844, 11.795], [4.152, 6.838, 7.711], [7.251, 0.693, 5.097], [9.148, 4.424, 10.586], [0.529, 8.757, 7.331], [7.359, 10.455, 11.145], [0.458, 9.596, 8.703], [3.5, 6.407, 6.284], [2.906, 4.505, 11.5], [6.832, 5.11, 6.574], [0.654, 3.058, 7.756], [5.507, 4.121, 6.442], [6.994, 10.38, 9.57], [9.167, 8.13, 10.875], [7.872, 5.882, 8.793], [6.113, 8.684, 7.716], [2.664, 2.06, 9.224], [5.166, 3.843, 9.592], [7.874, 5.362, 10.298], [4.323, 5.068, 5.827], [1.487, 10.13, 14.578], [3.022, 9.266, 10.584], [8.172, 6.776, 11.042], [5.189, 3.599, 7.95], [1.097, 2.047, 8.891], [5.562, 2.706, 5.57], [3.842, 4.662, 10.127], [8.28, 10.356, 7.3], [8.454, 1.122, 11.425], [6.818, 10.139, 7.983], [4.544, 0.043, 5.18], [3.534, 1.839, 10.598], [4.513, 2.536, 15.541], [4.289, 10.051, 13.972], [9.668, 8.91, 9.521], [5.759, 1.071, 5.734], [3.595, 9.379, 7.331], [5.534, 7.846, 13.023], [6.452, 4.563, 10.344], [9.48, 6.137, 6.954], [3.235, 1.555, 15.306], [8.721, 3.647, 7.304], [3.735, 7.748, 5.322], [1.726, 9.276, 9.633], [0.486, 8.895, 5.697], [0.291, 2.417, 10.212], [6.013, 10.41, 12.026], [1.92, 6.02, 6.502], [4.563, 8.34, 8.135], [10.178, 3.004, 12.528], [1.916, 9.595, 5.252], [5.032, 2.34, 10.226], [0.292, 7.362, 5.128], [5.603, 9.456, 13.31], [8.854, 1.994, 12.758], [8.717, 0.44, 5.828], [3.476, 9.358, 5.702], [0.119, 4.393, 5.545], [10.071, 3.192, 6.539], [10.502, 3.72, 11.107], [9.642, 1.796, 5.827], [0.574, 0.648, 8.327], [2.773, 8.388, 11.885], [3.385, 0.301, 11.0], [6.918, 9.516, 14.327], [8.234, 5.179, 7.441], [10.384, 7.811, 11.846], [5.866, 0.78, 7.33], [6.548, 6.346, 21.258], [6.023, 1.956, 15.264], [4.799, 7.46, 20.967], [-0.517, 4.934, 15.737], [6.547, 4.973, 22.73], [4.415, 4.75, 18.486], [1.301, 3.682, 22.358], [9.72, 8.969, 18.071], [3.05, 4.973, 22.729], [4.694, 5.696, 16.821], [8.299, 8.933, 22.354], [1.156, 2.17, 18.364], [1.302, 10.188, 20.772], [3.368, 5.556, 12.603], [-0.022, 9.79, 16.326], [6.701, 5.71, 14.312], [3.048, 6.346, 21.256], [3.048, 10.223, 22.73], [10.049, 1.1, 21.254], [10.049, 4.976, 22.731], [3.049, 2.532, 22.785], [6.549, 7.782, 22.783], [8.304, 7.26, 18.189], [1.3, 4.937, 20.774], [1.196, 5.441, 18.606], [8.399, 10.521, 16.537], [8.518, 3.547, 15.409], [3.064, 6.238, 19.133], [10.253, 0.949, 19.178], [8.297, 4.938, 20.776], [8.299, 3.682, 22.358], [1.818, 9.468, 17.122], [10.049, 2.534, 22.782], [3.048, 7.782, 22.781], [4.799, 2.211, 20.968], [10.049, 7.785, 22.782], [0.954, 3.723, 15.105], [9.978, 6.452, 19.203], [0.494, 1.369, 16.561], [8.297, 10.187, 20.77], [9.751, 6.086, 14.163], [2.724, 7.718, 14.898], [6.098, 3.588, 18.854], [6.558, 0.89, 19.219], [8.298, 7.462, 20.967], [9.469, 1.177, 14.0], [8.497, 5.34, 17.319], [6.835, 3.669, 14.462], [2.958, 1.268, 19.085], [4.861, 10.607, 17.068], [3.334, 9.691, 15.742], [6.549, 1.097, 21.258], [0.768, 6.022, 16.795], [8.317, 2.215, 17.937], [10.048, 10.226, 22.724], [1.3, 8.932, 22.354], [4.799, 10.184, 20.773], [1.3, 2.214, 20.967], [8.394, 10.752, 18.593], [8.114, 3.956, 18.727], [4.8, 4.935, 20.772], [6.55, 2.532, 22.784], [6.55, 10.223, 22.729], [4.8, 8.93, 22.357], [4.444, 2.942, 17.124], [8.299, 2.213, 20.967], [3.049, 1.097, 21.258], [6.563, 9.474, 16.379], [1.299, 7.462, 20.966], [4.854, 1.536, 18.492], [10.048, 6.348, 21.258], [4.8, 3.681, 22.356], [4.629, 3.921, 14.67], [4.55, 6.328, 14.862], [8.076, 7.485, 14.044], [5.487, 8.114, 19.136], [1.192, 7.964, 13.536], [2.503, 3.838, 18.382], [1.039, 9.252, 19.03], [7.549, 2.939, 12.836], [1.291, 4.699, 11.154], [1.185, 1.855, 14.368], [10.419, 3.749, 18.558], [4.926, 8.318, 15.979], [8.748, 1.823, 16.079], [7.053, 9.004, 18.309], [7.72, 7.7, 16.186], [4.219, 7.124, 11.838], [9.941, 8.609, 14.779], [6.674, 6.44, 19.124]]}, "run_times": ["melt and quench of 2 cells with the learned potential PET-MAD, 64 runs (162 atoms): 2,129 to 5,358 s each on 4 vCPUs (AMD EPYC, Intel Xeon).", "r²SCAN relaxation, 128 runs (162 atoms): 332 to 5,263 s each on 16 vCPUs (AMD EPYC, Intel Xeon).", "HSE06 single point, 4 runs (162 atoms): 456 to 1,578 s each on 16 vCPUs (AMD EPYC, Intel Xeon)."]}